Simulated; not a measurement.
{"material": "YGa₆ on InAlAs₂(001)", "family": "metallic compounds on III–V and II–VI semiconductors", "design": {"semiconductor": "InAlAs2", "face": "(001)", "contact": "YGa6"}, "name": "YGa₆ on InAlAs₂(001)", "semiconductor": "InAlAs2", "semiconductor_face": "(001)", "contact": "YGa6", "contact_structure": "relaxed from COD 1523759", "contact_space_group": "P4/nbm", "spin": "none, so any magnetic order is left out", "terminating_element": null, "segregated_element": null, "method": "Periodic cells of alternating semiconductor and contact, each with two interfaces and its own orientation of the contact, which takes the strain. The learned potential PET-MAD chose each cell's endings and arrangement. Our DFT code then relaxed all but the semiconductor's middle in r²SCAN (PAW, 480 eV). A barrier joins r²SCAN's Fermi level to the bulk's HSE06 band edges through the electrostatic potential in that middle, with spin–orbit coupling in the valence edge. It and the interface energy are means of the cell's two interfaces. The interface energy is against the bulk semiconductor and the strained contact, whose strain energy is the learned potential's, at the chemical potentials given, which are in the middle of any range that is left free, and against the pure element for any added atoms. That with no reservoir has each cell at the potentials that favour it least, of those that the two crystals allow with the difference between the two mixed elements held as given. A relaxation has settled once its forces are under 0.12 eV/Å and the next step promises under 0.03 eV, or once they are under 0.35 eV/Å and two steps have gained under 0.03 eV.", "check_against_measurements": {"summary": "This method failed its comparison with measurements on such contacts. Against 47 published barriers of cleanly laid contacts on III–V crystals, nearly all pure metals and two on an antimony-covered face, it was 0.30 eV off (root mean square), and 0.19 eV too low on average. The difference between two contacts on one crystal was 0.22 eV off, which is worse than the 0.17 eV of predicting none, though the difference between two semiconductors under one metal did beat that. These compounds, the ordered alloys and interface energies are unchecked. So these values are this method's, and aren't known to be a real contact's.", "properties": {}}, "notes": ["arsenic's chemical potential is against its layers as r²SCAN relaxed them, which lie much further apart than in grey arsenic", "every interface is clean and at 0 K; the search lets the outer 3 to 4 Å of each crystal mix, which for a reactive metal can take up most or all of the contact, as that may be only 11 Å thick", "the search is short and can miss the lowest arrangement, and the barriers have no image lowering or band bending", "the k-mesh is shifted to leave out the zone's centre, so states at a band's very edge aren't sampled; a negative barrier means that the Fermi level lies in the band, and its size is rough", "VASP supplied the band edges' small steps from the k-mesh to the true extrema, and the spin–orbit shift", "the two mixed elements' chemical potentials differ as the energies of formation of InAs and AlAs do, or as nearly as the contact allows", "InAlAs₂ is an ordered crystal, which stands for the alloy with equal parts"], "caution": "Some of these results are doubtful; see the notes after them.", "electron_barrier_eV": 0.11, "hole_barrier_eV": 1.25, "hse06_band_gap_eV": 1.36, "interface_energy_J_per_m2": 0.08, "interface_energy_with_no_reservoir_J_per_m2": 0.96, "values_are": "means over the cells", "cells_without_a_result": 0, "barrier_standard_error_eV": 0.2, "barrier_standard_error_is": "from these cells' scatter", "chemical_potentials_against_the_elements_eV": {"In": -0.37, "Al": -0.85, "As": -0.37, "Y": -1.23, "Ga": -0.2}, "cells": [{"contact_face": "(001)", "contact_strains_percent": [-0.9, -0.9], "area_angstrom2": 69.1, "formula": "Al16As36Ga47In16Y14", "electron_barrier_eV": -0.09, "hole_barrier_eV": 1.45, "interface_energy_J_per_m2": -0.02, "rough_electron_barriers_at_the_semiconductors_upper_and_lower_faces_from_the_field_in_its_middle_eV": [0.03, -0.2], "k_mesh": [4, 4, 1], "largest_force_eV_per_angstrom": 0.117, "relaxation_settled": true, "thickest_mixed_layer_angstrom": 0.0, "contact_atoms": 61, "contact_atoms_over_3.6_angstrom_from_the_semiconductors": 48, "structure_from_the_learned_potential": {"lattice_angstrom": [[8.311, 0.0, 0.0], [0.0, 8.311, 0.0], [2.192, 2.043, 42.797]], "species": ["Ga", "Ga", "Ga", "Ga", "Ga", "Ga", "Ga", "Ga", "Ga", "Ga", "Ga", "Y", "Y", "Y", "Y", "As", "As", "As", "As", "In", "In", "In", "In", "As", "As", "As", "As", "Al", "Al", "Al", "Al", "As", "As", "As", "As", "In", "In", "In", "In", "As", "As", "As", "As", "Al", "Al", "Al", "Al", "As", "As", "As", "As", "In", "In", "In", "In", "As", "As", "As", "As", "Al", "Al", "Al", "Al", "As", "As", "As", "As", "In", "In", "In", "In", "As", "As", "As", "As", "Al", "Al", "Al", "Al", "As", "As", "As", "As", "Y", "Y", "Y", "Y", "Y", "Y", "Ga", "Ga", "Ga", "Ga", "Ga", "Ga", "Ga", "Ga", "Ga", "Ga", "Ga", "Ga", "Ga", "Ga", "Ga", "Ga", "Ga", "Ga", "Ga", "Ga", "Ga", "Ga", "Ga", "Ga", "Y", "Y", "Y", "Y", "Ga", "Ga", "Ga", "Ga", "Ga", "Ga", "Ga", "Ga", "Ga", "Ga", "Ga", "Ga"], "cartesian_positions_angstrom": [[5.719, 2.198, -15.813], [4.184, -0.196, -15.683], [1.956, 6.055, -15.524], [8.338, 8.179, -15.703], [6.163, 6.39, -15.658], [0.16, 4.136, -15.558], [3.852, 4.211, -15.579], [1.98, 2.387, -15.545], [2.119, 8.434, -14.363], [6.218, 4.248, -14.403], [6.309, 8.574, -14.324], [4.108, 6.296, -13.256], [0.004, 2.209, -13.22], [-0.029, 6.305, -13.25], [4.105, 2.201, -13.269], [2.051, 4.226, -12.252], [1.95, 8.35, -11.907], [6.196, 4.142, -11.914], [6.105, -0.056, -11.9], [2.09, 6.079, -10.268], [2.088, 2.305, -10.288], [6.247, 2.037, -10.165], [6.254, 6.186, -10.134], [4.129, 2.095, -8.658], [4.13, 6.232, -8.639], [0.056, 6.229, -8.631], [0.051, 2.094, -8.653], [0.024, 0.012, -7.261], [0.001, 4.156, -7.237], [4.139, 8.324, -7.265], [4.156, 4.158, -7.242], [6.237, 0.003, -5.954], [6.233, 4.156, -5.924], [2.082, 0.001, -5.922], [2.08, 4.153, -5.921], [6.233, 6.233, -4.298], [6.233, 2.078, -4.298], [2.078, 6.233, -4.298], [2.078, 2.078, -4.298], [0.0, 6.233, -2.695], [0.0, 2.078, -2.695], [4.156, 6.233, -2.695], [4.156, 2.078, -2.695], [0.0, 0.0, -1.348], [0.0, 4.156, -1.348], [4.156, 8.311, -1.348], [4.156, 4.156, -1.348], [6.233, 0.0, 0.0], [6.233, 4.156, 0.0], [2.078, 0.0, 0.0], [2.078, 4.156, 0.0], [6.233, 6.233, 1.603], [6.233, 2.078, 1.603], [2.078, 6.233, 1.603], [2.078, 2.078, 1.603], [0.0, 6.233, 3.206], [0.0, 2.078, 3.206], [4.156, 6.233, 3.206], [4.156, 2.078, 3.206], [0.0, 0.0, 4.554], [0.0, 4.156, 4.554], [4.156, 8.311, 4.554], [4.156, 4.156, 4.554], [6.233, -0.049, 5.918], [6.233, 4.192, 5.92], [2.078, -0.049, 5.919], [2.077, 4.193, 5.92], [2.072, 2.072, 7.413], [6.228, 2.071, 7.413], [2.074, 6.229, 7.595], [6.229, 6.229, 7.593], [4.151, 2.06, 9.012], [8.307, 2.061, 9.012], [4.154, 6.218, 9.23], [8.307, 6.218, 9.23], [4.15, 0.136, 10.478], [8.308, 0.136, 10.478], [4.15, 3.986, 10.476], [8.307, 3.986, 10.476], [6.229, 0.007, 11.949], [2.073, 4.107, 11.949], [2.074, 0.006, 11.952], [6.229, 4.108, 11.948], [8.308, 6.214, 12.416], [4.154, 6.212, 12.416], [2.074, 4.057, 14.805], [6.229, 0.055, 14.808], [2.08, 0.054, 14.811], [6.233, 4.055, 14.806], [8.284, 6.2, 15.372], [4.132, 6.194, 15.369], [4.141, 2.057, 15.549], [8.308, 2.038, 15.542], [6.231, 6.299, 17.098], [2.083, 6.294, 17.093], [4.251, 8.275, 17.141], [0.087, 4.17, 17.141], [8.401, 8.264, 17.15], [4.255, 4.175, 17.154], [2.083, 2.143, 17.195], [6.247, 2.134, 17.185], [6.245, 6.602, 19.573], [2.086, 2.438, 19.628], [3.36, 8.25, 19.437], [7.526, 4.119, 19.445], [4.552, 4.145, 19.611], [0.384, 8.281, 19.607], [2.081, 5.436, 19.424], [6.233, 1.285, 19.476], [0.13, 6.14, 20.924], [4.277, 1.981, 20.924], [4.116, 6.335, 20.937], [-0.054, 2.172, 20.938], [2.084, 8.374, 22.18], [6.234, 4.24, 22.19], [2.203, 4.129, 22.179], [6.334, 8.274, 22.181], [0.125, 6.151, 23.351], [4.314, 2.044, 23.347], [4.151, 6.326, 23.372], [-0.032, 2.219, 23.368], [4.732, 8.419, 24.88], [0.917, 4.291, 24.922], [2.162, 6.861, 24.872], [6.353, 2.808, 24.866], [6.352, 6.173, 24.751], [2.179, 1.95, 24.664], [4.064, 4.217, 24.777], [8.214, 8.376, 24.681]]}, "structure_relaxed_in_r2scan": {"lattice_angstrom": [[8.311, 0.0, 0.0], [0.0, 8.311, 0.0], [2.126, 2.053, 42.779]], "species": ["Ga", "Ga", "Ga", "Ga", "Ga", "Ga", "Ga", "Ga", "Ga", "Ga", "Ga", "Y", "Y", "Y", "Y", "As", "As", "As", "As", "In", "In", "In", "In", "As", "As", "As", "As", "Al", "Al", "Al", "Al", "As", "As", "As", "As", "In", "In", "In", "In", "As", "As", "As", "As", "Al", "Al", "Al", "Al", "As", "As", "As", "As", "In", "In", "In", "In", "As", "As", "As", "As", "Al", "Al", "Al", "Al", "As", "As", "As", "As", "In", "In", "In", "In", "As", "As", "As", "As", "Al", "Al", "Al", "Al", "As", "As", "As", "As", "Y", "Y", "Y", "Y", "Y", "Y", "Ga", "Ga", "Ga", "Ga", "Ga", "Ga", "Ga", "Ga", "Ga", "Ga", "Ga", "Ga", "Ga", "Ga", "Ga", "Ga", "Ga", "Ga", "Ga", "Ga", "Ga", "Ga", "Ga", "Ga", "Y", "Y", "Y", "Y", "Ga", "Ga", "Ga", "Ga", "Ga", "Ga", "Ga", "Ga", "Ga", "Ga", "Ga", "Ga"], "cartesian_positions_angstrom": [[5.451, 2.232, -16.044], [4.191, -0.223, -15.656], [1.931, 6.036, -15.464], [8.332, 8.114, -15.646], [6.181, 6.417, -15.618], [0.181, 4.131, -15.498], [3.83, 4.221, -15.479], [1.981, 2.38, -15.499], [2.128, 8.435, -14.353], [6.231, 4.2, -14.439], [6.327, 8.755, -14.359], [4.142, 6.279, -13.222], [0.051, 2.214, -13.164], [-0.01, 6.303, -13.193], [4.121, 2.211, -13.234], [2.072, 4.233, -12.232], [2.005, 8.369, -11.894], [6.214, 4.144, -11.935], [6.156, -0.076, -11.943], [2.081, 6.117, -10.305], [2.086, 2.291, -10.309], [6.23, 2.016, -10.255], [6.236, 6.186, -10.193], [4.142, 2.09, -8.641], [4.129, 6.229, -8.619], [0.036, 6.229, -8.619], [0.017, 2.093, -8.647], [0.014, 0.01, -7.276], [-0.003, 4.155, -7.256], [4.146, 8.319, -7.271], [4.16, 4.156, -7.257], [6.237, 0.004, -5.921], [6.234, 4.157, -5.902], [2.079, 0.002, -5.904], [2.08, 4.151, -5.901], [6.233, 6.233, -4.298], [6.233, 2.078, -4.298], [2.078, 6.233, -4.298], [2.078, 2.078, -4.298], [0.0, 6.233, -2.695], [0.0, 2.078, -2.695], [4.156, 6.233, -2.695], [4.156, 2.078, -2.695], [0.0, 0.0, -1.348], [0.0, 4.156, -1.348], [4.156, 8.311, -1.348], [4.156, 4.156, -1.348], [6.233, 0.0, 0.0], [6.233, 4.156, 0.0], [2.078, 0.0, 0.0], [2.078, 4.156, 0.0], [6.233, 6.233, 1.603], [6.233, 2.078, 1.603], [2.078, 6.233, 1.603], [2.078, 2.078, 1.603], [0.0, 6.233, 3.206], [0.0, 2.078, 3.206], [4.156, 6.233, 3.206], [4.156, 2.078, 3.206], [0.0, 0.0, 4.554], [0.0, 4.156, 4.554], [4.156, 8.311, 4.554], [4.156, 4.156, 4.554], [6.233, -0.046, 5.902], [6.233, 4.193, 5.902], [2.078, -0.046, 5.902], [2.078, 4.194, 5.903], [2.076, 2.073, 7.429], [6.232, 2.073, 7.428], [2.076, 6.229, 7.597], [6.232, 6.229, 7.595], [4.154, 2.068, 9.002], [8.31, 2.072, 9.003], [4.155, 6.225, 9.181], [8.308, 6.227, 9.181], [4.154, 0.122, 10.452], [8.308, 0.126, 10.451], [4.152, 4.014, 10.45], [8.311, 4.017, 10.451], [6.231, 0.02, 11.912], [2.077, 4.119, 11.909], [2.077, 0.018, 11.906], [6.233, 4.12, 11.904], [8.314, 6.232, 12.437], [4.16, 6.225, 12.438], [2.087, 4.062, 14.771], [6.245, 0.071, 14.783], [2.086, 0.083, 14.772], [6.238, 4.063, 14.767], [8.285, 6.206, 15.358], [4.139, 6.202, 15.358], [4.152, 2.071, 15.59], [8.318, 2.049, 15.585], [6.256, 6.335, 17.103], [2.104, 6.34, 17.068], [4.326, 8.282, 17.135], [0.164, 4.204, 17.138], [8.457, 8.266, 17.158], [4.311, 4.215, 17.164], [2.101, 2.191, 17.214], [6.264, 2.214, 17.193], [6.258, 6.479, 19.576], [2.097, 2.299, 19.643], [3.434, 8.262, 19.415], [7.605, 4.127, 19.426], [4.379, 4.158, 19.62], [0.238, 8.293, 19.615], [2.088, 5.607, 19.426], [6.243, 1.354, 19.467], [0.121, 6.153, 20.955], [4.285, 1.995, 20.941], [4.143, 6.353, 20.974], [-0.037, 2.187, 20.971], [2.074, 8.35, 22.189], [6.23, 4.224, 22.169], [2.166, 4.145, 22.18], [6.305, 8.294, 22.204], [0.085, 6.076, 23.402], [4.246, 2.002, 23.376], [4.133, 6.3, 23.427], [-0.027, 2.226, 23.424], [4.76, 8.382, 24.957], [1.059, 4.29, 25.08], [2.119, 6.821, 24.894], [6.264, 2.656, 24.822], [6.326, 6.138, 24.804], [2.154, 1.916, 24.716], [4.019, 4.17, 24.82], [8.211, 8.324, 24.712]]}}, {"contact_face": "(111)", "contact_strains_percent": [-0.9, -3.4], "area_angstrom2": 69.1, "formula": "Al16As36Ga43In16Y11", "electron_barrier_eV": 0.31, "hole_barrier_eV": 1.05, "interface_energy_J_per_m2": 0.19, "rough_electron_barriers_at_the_semiconductors_upper_and_lower_faces_from_the_field_in_its_middle_eV": [0.16, 0.46], "k_mesh": [4, 4, 1], "largest_force_eV_per_angstrom": 0.06, "relaxation_settled": true, "thickest_mixed_layer_angstrom": 0.0, "contact_atoms": 54, "contact_atoms_over_3.6_angstrom_from_the_semiconductors": 36, "structure_from_the_learned_potential": {"lattice_angstrom": [[-8.311, 0.0, 0.0], [-4.156, -8.311, 0.0], [6.144, 2.97, 40.308]], "species": ["Ga", "Ga", "Ga", "Ga", "Ga", "Ga", "Ga", "Ga", "Ga", "Ga", "Y", "Y", "Ga", "Ga", "Y", "As", "As", "As", "As", "In", "In", "In", "In", "As", "As", "As", "As", "Al", "Al", "Al", "Al", "As", "As", "As", "As", "In", "In", "In", "In", "As", "As", "As", "As", "Al", "Al", "Al", "Al", "As", "As", "As", "As", "In", "In", "In", "In", "As", "As", "As", "As", "Al", "Al", "Al", "Al", "As", "As", "As", "As", "In", "In", "In", "In", "As", "As", "As", "As", "Al", "Al", "Al", "Al", "As", "As", "As", "As", "Y", "Y", "Ga", "Ga", "Ga", "Ga", "Y", "Y", "Ga", "Ga", "Ga", "Ga", "Ga", "Ga", "Ga", "Ga", "Ga", "Ga", "Ga", "Ga", "Y", "Y", "Ga", "Ga", "Ga", "Ga", "Ga", "Ga", "Ga", "Ga", "Ga", "Ga", "Ga", "Ga", "Y", "Y", "Ga", "Ga", "Ga"], "cartesian_positions_angstrom": [[-5.896, -0.567, -16.492], [-10.347, -4.622, -16.349], [-2.44, -0.53, -16.462], [-6.232, -4.619, -16.343], [-1.905, -2.654, -14.942], [-6.37, -2.649, -14.938], [-8.3, -1.051, -15.139], [-10.258, -6.866, -15.07], [-6.226, -6.843, -15.047], [-4.142, -1.612, -14.691], [-8.281, -4.873, -14.05], [-4.132, -4.587, -13.94], [-4.113, -7.511, -13.4], [-8.304, -7.922, -13.342], [-8.307, -1.995, -12.351], [-10.352, -4.143, -11.964], [-6.239, -4.139, -11.965], [-6.228, -8.251, -11.849], [-10.374, -8.258, -11.832], [-6.236, -6.145, -10.245], [-10.375, -6.143, -10.24], [-2.255, -2.116, -10.196], [-6.06, -2.127, -10.182], [-8.315, -2.082, -8.724], [-4.15, -6.212, -8.635], [-8.304, -6.224, -8.621], [-4.151, -2.085, -8.471], [-8.308, -4.147, -7.297], [-4.152, -4.222, -7.193], [-8.307, -8.241, -7.209], [0.004, 0.003, -7.318], [-10.363, -4.152, -5.907], [-6.252, -4.151, -5.907], [-10.408, -8.313, -5.918], [-6.206, -8.313, -5.917], [-10.389, -6.233, -4.298], [-6.233, -6.233, -4.298], [-6.233, -2.078, -4.298], [-2.078, -2.078, -4.298], [-8.311, -6.233, -2.695], [-4.156, -6.233, -2.695], [-4.156, -2.078, -2.695], [-8.311, -2.078, -2.695], [-8.311, -4.156, -1.348], [-4.156, -4.156, -1.348], [-8.311, -8.311, -1.348], [0.0, 0.0, -1.348], [-10.389, -4.156, 0.0], [-6.233, -4.156, 0.0], [-10.389, -8.311, 0.0], [-6.233, -8.311, 0.0], [-10.389, -6.233, 1.603], [-6.233, -6.233, 1.603], [-6.233, -2.078, 1.603], [-2.078, -2.078, 1.603], [-8.311, -6.233, 3.206], [-4.156, -6.233, 3.206], [-4.156, -2.078, 3.206], [-8.311, -2.078, 3.206], [-8.311, -4.156, 4.554], [-4.156, -4.156, 4.554], [-8.311, -8.311, 4.554], [0.0, 0.0, 4.554], [-10.385, -4.151, 5.913], [-6.238, -4.145, 5.909], [-10.394, -8.332, 5.928], [-6.228, -8.332, 5.93], [-6.255, -6.227, 7.472], [-2.086, -2.098, 7.531], [-10.384, -6.233, 7.481], [-6.231, -2.095, 7.533], [-4.168, -6.107, 9.076], [-4.156, -2.06, 9.167], [-8.313, -6.352, 9.104], [-8.312, -2.172, 9.162], [-4.15, -8.245, 10.239], [-4.159, -0.038, 10.59], [-8.316, -4.358, 10.484], [-4.156, -4.073, 10.534], [-6.396, -0.06, 11.806], [-1.919, -0.057, 11.832], [-10.364, -4.132, 11.998], [-6.262, -4.151, 11.993], [-8.266, -2.104, 12.79], [-4.186, -6.295, 13.085], [-9.54, -6.332, 12.977], [-4.243, -2.447, 13.858], [-7.13, -6.326, 13.031], [-2.284, -1.021, 14.594], [-2.15, -4.058, 15.178], [-6.26, -4.059, 15.22], [-6.161, -1.092, 14.937], [-10.347, -7.017, 15.322], [-8.457, -1.908, 15.839], [-6.372, -7.036, 15.396], [-4.195, -6.089, 16.216], [-8.373, -6.0, 16.414], [-4.072, -1.996, 16.474], [-4.136, -8.296, 17.43], [-8.497, -3.876, 17.546], [-8.493, -8.18, 17.605], [-4.138, -4.144, 17.696], [-6.279, -2.766, 17.976], [-6.3, -6.094, 18.728], [-10.428, -6.111, 18.789], [-2.165, -0.792, 18.869], [-2.18, -3.188, 19.025], [-6.301, -0.771, 19.335], [-7.823, -3.847, 20.1], [-4.314, -8.077, 20.106], [-8.288, -8.085, 20.201], [-4.988, -3.824, 20.21], [-3.978, -1.938, 21.382], [-4.277, -5.974, 21.29], [-8.417, -1.884, 21.406], [-8.318, -5.973, 21.338], [-2.159, -4.583, 21.402], [-10.455, -8.006, 22.487], [-6.284, -8.05, 22.554], [-6.292, -2.682, 23.065], [-6.314, -5.072, 22.727], [-2.132, -2.946, 23.206]]}, "structure_relaxed_in_r2scan": {"lattice_angstrom": [[-8.311, 0.0, 0.0], [-4.156, -8.311, 0.0], [6.156, 3.046, 40.35]], "species": ["Ga", "Ga", "Ga", "Ga", "Ga", "Ga", "Ga", "Ga", "Ga", "Ga", "Y", "Y", "Ga", "Ga", "Y", "As", "As", "As", "As", "In", "In", "In", "In", "As", "As", "As", "As", "Al", "Al", "Al", "Al", "As", "As", "As", "As", "In", "In", "In", "In", "As", "As", "As", "As", "Al", "Al", "Al", "Al", "As", "As", "As", "As", "In", "In", "In", "In", "As", "As", "As", "As", "Al", "Al", "Al", "Al", "As", "As", "As", "As", "In", "In", "In", "In", "As", "As", "As", "As", "Al", "Al", "Al", "Al", "As", "As", "As", "As", "Y", "Y", "Ga", "Ga", "Ga", "Ga", "Y", "Y", "Ga", "Ga", "Ga", "Ga", "Ga", "Ga", "Ga", "Ga", "Ga", "Ga", "Ga", "Ga", "Y", "Y", "Ga", "Ga", "Ga", "Ga", "Ga", "Ga", "Ga", "Ga", "Ga", "Ga", "Ga", "Ga", "Y", "Y", "Ga", "Ga", "Ga"], "cartesian_positions_angstrom": [[-5.901, -0.545, -16.499], [-10.369, -4.659, -16.368], [-2.45, -0.487, -16.481], [-6.22, -4.656, -16.372], [-1.915, -2.661, -15.038], [-6.368, -2.668, -15.016], [-8.304, -1.065, -15.182], [-10.242, -6.844, -15.067], [-6.224, -6.818, -15.049], [-4.142, -1.607, -14.694], [-8.295, -4.857, -14.038], [-4.144, -4.566, -13.91], [-4.11, -7.528, -13.458], [-8.29, -7.904, -13.35], [-8.289, -2.005, -12.4], [-10.343, -4.131, -11.934], [-6.251, -4.142, -11.927], [-6.216, -8.245, -11.835], [-10.382, -8.251, -11.83], [-6.235, -6.149, -10.232], [-10.369, -6.145, -10.236], [-2.234, -2.093, -10.195], [-6.073, -2.103, -10.178], [-8.313, -2.084, -8.696], [-4.146, -6.219, -8.622], [-8.305, -6.23, -8.605], [-4.148, -2.085, -8.478], [-8.309, -4.148, -7.296], [-4.151, -4.22, -7.206], [-8.307, -8.252, -7.215], [0.005, -0.003, -7.315], [-10.368, -4.153, -5.895], [-6.249, -4.152, -5.897], [-10.406, -8.314, -5.904], [-6.208, -8.313, -5.904], [-10.389, -6.233, -4.298], [-6.233, -6.233, -4.298], [-6.233, -2.078, -4.298], [-2.078, -2.078, -4.298], [-8.311, -6.233, -2.695], [-4.156, -6.233, -2.695], [-4.156, -2.078, -2.695], [-8.311, -2.078, -2.695], [-8.311, -4.156, -1.348], [-4.156, -4.156, -1.348], [-8.311, -8.311, -1.348], [0.0, 0.0, -1.348], [-10.389, -4.156, 0.0], [-6.233, -4.156, 0.0], [-10.389, -8.311, 0.0], [-6.233, -8.311, 0.0], [-10.389, -6.233, 1.603], [-6.233, -6.233, 1.603], [-6.233, -2.078, 1.603], [-2.078, -2.078, 1.603], [-8.311, -6.233, 3.206], [-4.156, -6.233, 3.206], [-4.156, -2.078, 3.206], [-8.311, -2.078, 3.206], [-8.311, -4.156, 4.554], [-4.156, -4.156, 4.554], [-8.311, -8.311, 4.554], [0.0, 0.0, 4.554], [-10.384, -4.144, 5.896], [-6.24, -4.138, 5.892], [-10.395, -8.334, 5.921], [-6.229, -8.333, 5.919], [-6.252, -6.219, 7.468], [-2.073, -2.101, 7.545], [-10.383, -6.225, 7.479], [-6.24, -2.099, 7.55], [-4.168, -6.076, 9.041], [-4.154, -2.077, 9.157], [-8.312, -6.358, 9.082], [-8.315, -2.17, 9.166], [-4.158, -8.205, 10.213], [-4.156, -0.05, 10.569], [-8.315, -4.383, 10.49], [-4.148, -4.08, 10.563], [-6.396, -0.043, 11.74], [-1.921, -0.051, 11.782], [-10.345, -4.15, 12.007], [-6.271, -4.169, 12.0], [-8.259, -2.064, 12.766], [-4.189, -6.348, 13.106], [-9.559, -6.362, 13.001], [-4.275, -2.416, 13.725], [-7.131, -6.349, 13.029], [-2.269, -1.071, 14.635], [-2.179, -4.05, 15.172], [-6.252, -4.057, 15.222], [-6.202, -1.141, 14.975], [-10.386, -7.057, 15.358], [-8.464, -1.944, 15.87], [-6.357, -7.067, 15.38], [-4.213, -6.119, 16.251], [-8.376, -6.043, 16.38], [-4.12, -1.984, 16.381], [-4.174, -8.317, 17.474], [-8.466, -3.92, 17.519], [-8.386, -8.203, 17.615], [-4.122, -4.137, 17.666], [-6.263, -2.762, 17.959], [-6.312, -6.078, 18.721], [-10.409, -6.093, 18.796], [-2.137, -0.779, 19.027], [-2.157, -3.17, 18.961], [-6.294, -0.775, 19.329], [-7.92, -3.858, 20.068], [-4.28, -8.048, 20.15], [-8.314, -8.067, 20.226], [-4.88, -3.838, 20.166], [-4.043, -1.931, 21.424], [-4.231, -5.966, 21.334], [-8.321, -1.881, 21.41], [-8.302, -5.969, 21.371], [-2.138, -4.54, 21.426], [-10.442, -7.975, 22.569], [-6.264, -8.03, 22.566], [-6.275, -2.644, 23.018], [-6.294, -5.024, 22.702], [-2.125, -2.897, 23.217]]}}], "notes_on_the_results": {"notes": ["in cells 1 and 2 the two interfaces together are rich in the semiconductor's anions, as the search could choose among a face's endings and add atoms; a real contact with fewer to draw on could have another barrier", "at electron barriers under 0.08 eV the Fermi level is inside r²SCAN's own conduction band, whose electrons may hold the barrier up", "a negative interface energy may mean that the two crystals gain by reacting, or may come from where a free chemical potential was put in its range. The barrier is that of the arrangements found, and another search could give a different one", "the search could add or remove atoms at the chemical potentials given, as if from a reservoir, and the interface energy includes what that gained; had the two crystals been their only source, with pure elements left over or the alloy's proportions shifted, the same cells would give 0.96 J/m², or less if those elements reacted in turn", "along (001) this ordered alloy is a stack of pure planes, and the search tried only three of each face's four endings, so which parent compound's layer meets the contact, and a surplus of up to a plane, may come from that limit or from only a slight preference"]}, "run_times": ["structure search with the learned potential PET-MAD, 2 runs (122 to 129 atoms): 483 to 658 s each on 16 vCPUs (AMD EPYC).", "r²SCAN relaxation in our DFT code, 2 runs (122 to 129 atoms): 90 to 209 s each on 16 vCPUs (AMD EPYC).", "r²SCAN single point in our DFT code (129 atoms): 1,686 s on 16 vCPUs (Intel Xeon).", "r²SCAN single point in our DFT code (122 atoms): 239 s on 16 vCPUs (AMD EPYC)."]}